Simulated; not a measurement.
{"formula": "PTeO5", "space_group": "Pnma", "property": "optical response and colour of a metal", "method": {"name": "r²SCAN", "program": "dft", "known_error": "In our tests on 21 metals, its reflectance near 633 nm missed the measured one by 4 percentage points in the median, but by 19 to 28 in copper, TiN and AuAl₂, and in an earlier test by 38 in VN."}, "notes": ["The spectrum is that of independent particles, without local fields or spin–orbit coupling. The free electrons' damping isn't calculated, but taken as 0.1 eV. The transitions between bands are smeared by 0.1 eV, and their lifetimes, which would smooth peaks and dips, are left out.", "A reflectance is a flat surface's at normal incidence, and the colour is that of its mirror reflection in daylight. They and ε are means over polarisations. The film is free-standing and has that mean ε, and the sunlight is AM1.5G. The sphere is far smaller than the wavelength, and a value for a range is a mean over photon energy. The dip is the lowest clear local minimum from 390 to 750 nm, and its place is only rough.", "The lowest plasmon is taken as the first energy at which ε₁ rises through zero with an ε₂ under 2, or under 5 if that zero is sharp. The strongest peak of energy loss can lie far higher."], "caution": "The crystal's structure or ground state is in some doubt; see the notes after the results.", "values": {"unscreened_plasma_energy_of_free_electrons_eV": 2.51, "least_unscreened_plasma_energy_over_polarisations_eV": 0.3, "polarisation_of_plasmon_and_onset": "along a", "lowest_plasmon_eV": 2.24, "interband_onset_eV": null, "width_of_clear_window_above_plasmon_eV": 1.94, "reflectance_percent": {"450 nm": 8, "550 nm": 15, "633 nm": 33, "650 nm": 33}, "permittivity_at_633_nm": {"ε1": 1.9, "ε2": 0.23}, "dip_in_reflectance": {"wavelength_nm": 500, "reflectance_percent": 8}, "interband_ε2": {"0.5 eV": 5.7, "0.75 eV": 1.9, "1 eV": 0.93, "1.25 eV": 0.47, "1.5 eV": 0.27, "2 eV": 0.14, "3 eV": 0.6, "5 eV": 1.9}, "colour_CIELAB": {"L*": 50, "a*": 23, "b*": 27, "C*": 35}, "sunlight_absorbed_by_an_opaque_piece_percent": 70, "daylight_through_a_10_nm_film_percent": 96, "width_of_hyperbolic_range_eV": 1.88, "absorption_of_a_small_sphere_in_water_um2_per_um3": {"400 to 700 nm": 4.6, "700 to 1350 nm": 20}, "mean_interband_ε2_from_800_to_2500_nm": 1.4}, "structure": {"cell": {"a": 7.498, "b": 6.55, "c": 7.416}, "sites": [["P", "4c", 0.1276, 0.25, 0.1327], ["Te", "4c", 0.371, 0.25, 0.749], ["O", "4c", 0.1204, 0.25, 0.6756], ["O", "4c", 0.2964, 0.25, 0.0136], ["O", "4c", 0.4543, 0.25, 0.479], ["O", "8d", 0.1305, 0.0645, 0.259]], "relaxed_in": "r²SCAN", "starting_structure": "a calculated one from the Materials Project"}, "ground_state": {"method": "r²SCAN", "program": "dft", "energy_above_hull_meV_per_atom": 67, "magnetic_order": "none"}, "notes_on_the_results": {"notes": ["The free electrons' plasma energy is 2.51 eV (3.8 along a, 2.0 along b and 0.3 along c). The plasmon is given for light polarised along a, where the crystal conducts best. With the transitions between bands, the lowest plasmon lies at 2.24 eV, where that polarisation's ε₁ rises through zero and ε₂, with the free electrons' part, is 0.22. By axis, the lowest plasmons are: 2.24 eV along a, 1.02 eV along b and none under 8 eV along c.", "Up to 8 eV, the mean ε₂ of the transitions between bands has local peaks of 3.0 at 5.6 eV and 3.0 at 7.4 eV. For light polarised along a, the ε₂ of the transitions between bands is already over 1 at 0.3 eV, the lowest energy that is looked at, so no onset is given. But it falls under 1 higher up. Counting only energies below 5 eV, it stays there longest from 1.20 eV, and that stretch ends at 4.18 eV. It stays under 1 from the plasmon up to 4.18 eV, which is a clear window of 1.94 eV.", "At 633 nm, by axis, ε is −1.4 + 0.33i along a, 3.1 + 0.10i along b and 3.9 + 0.25i along c. Depending on the polarisation, it reflects 79% along a, 8% along b and 11% along c, a contrast of 71 points.", "Between 0.5 and 5 eV, a small sphere of it in water absorbs with its most prominent peak at 1.67 eV, where its cross-section for each volume is 104 μm² per μm³ and ε is −3.5 + 0.57i for the polarisation that absorbs most. The sphere's plasmon needs ε₁ near −3.5 and a small ε₂.", "From 0.3 eV, the lowest energy that is looked at, to 2.18 eV the crystal is hyperbolic: ε₁ is negative for one polarisation and positive for another, and in both larger in size than ε₂. The loss matters least at 1.48 eV, where ε is −5.5 + 0.87i along a, 2.1 + 0.21i along b and 3.8 + 0.34i along c. Its upper end is set by the negative ε₁, and just beyond it ε is −0.20 + 0.23i along a.", "The remaining notes are on the crystal's structure and ground state.", "The ground state's Fermi level lies about 2.2 eV below a gap of about 1.6 eV, with 4 holes between them for every 28 atoms.", "By the formula's charges, its Te has a partly filled s shell, so in the real crystal those ions may split into two valences and open a gap. In our tests BaBiO₃, SrBiO₃ and BiO₂ were metals with one Bi site, but had gaps in lower forms with two."]}, "run_times": {"this_property": ["r²SCAN single point with independent-particle optics (28 atoms, 160 k-points, 114 empty bands): 39 min on 16 vCPUs (AMD EPYC)."]}}